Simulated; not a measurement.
{"material": "amorphous SiO₂/largely crystalline HfO₂ with an oxide layer of 75% Ce and 25% V", "family": "dipole layers between amorphous silica and largely crystalline hafnia", "design": {"dopant": "V", "codopant": "Ce", "share": 75}, "added_cations_1e14_per_cm2": {"Ce": 5.44, "V": 1.81}, "method": "Learned potentials made this structure. NEP89 quenched the two films, and PET-MAD relaxed them, and then, with every mass set to 25 u, melted the middle of the stack at 5000 K, held it at 3200 K for 4.5 ps, cooled it to 1400 K in 9 ps and then to 100 K, and relaxed it. r²SCAN at 500 eV (PAW, Γ point, dipole correction) then relaxed it for up to 12 steps, towards 0.12 eV/Å. Atoms tagged 0 stayed where the potentials put them, and those tagged 2 moved as one body. The undoped stacks' and crystalline oxides' values were calculated beforehand in the DFT code, with the same PAW files. A threshold shift is the vacuum step of a blank, which is the same stack with a layer of HfO₂, less this stack's.", "check_against_measurements": "This method missed its check: for six elements, differences between mean shifts were 0.32 V off, where 0.25 was allowed and predicting no change gives 0.44. That supports a large change's direction, and not its size. The other quantities are unchecked. No measured shift was compared for Ce. No measured shift was compared for V.", "limits": "There is no silicon channel, gate metal or fixed charge, and the layer was put at the interface by hand. The potentials have no explicit long-range electrostatics. PET-MAD's energies favour large dipoles more than r²SCAN's do, so it probably exaggerates differences between layers. The slab's free faces can set its gap. The melt's height is fixed by an assumed volume for each oxide, which the added thickness mostly repeats.", "note": "This is one small glass. Its step scatters from glass to glass by 0.6 to 1.2 V, depending on the layer, so only the mean of many is a prediction. A state's shares are as the DFT code divides it among the atoms, and another division would give other shares.", "zero_of_the_shifts": "The blank only adds HfO₂ to HfO₂, which should shift nothing, yet its vacuum step lies 0.26 ± 0.05 V from that of the stack with no layer, for an unknown cause. So the zero of these shifts is unsure by about that much, and those from the blank were mostly more negative than the measured ones.", "threshold_shift_of_all_cells_V": {"mean": -0.461, "standard_error": 0.061, "cells": 122, "mean_from_the_stack_with_no_layer": -0.198}, "r2SCAN": {"vacuum_step_hafnia_less_silica_eV": -1.471, "slab_gap_eV": 1.58, "highest_filled_state_shares": {"Si": 0.0, "O": 0.95, "Hf": 0.04, "Ce": 0.0, "V": 0.0}, "lowest_empty_state_shares": {"Si": 0.0, "O": 0.03, "Hf": 0.0, "Ce": 0.96, "V": 0.01}, "threshold_shift_V": -0.931, "largest_force_left_eV_per_angstrom": 0.069, "dopants": {"Ce": {"effective_coordination_number": 4.77, "oxygen_bond_angstrom": 2.189, "share_of_its_oxygens_on_Si": 0.48, "share_of_its_oxygens_on_Hf": 0.33}, "V": {"effective_coordination_number": 3.89, "oxygen_bond_angstrom": 1.721, "share_of_its_oxygens_on_Si": 0.12, "share_of_its_oxygens_on_Hf": 0.38}}, "Si_O_Si_bridges": 41, "oxygens_on_one_Si": 14, "O_O_bonds": 0}, "structure_from_the_learned_potentials": {"cell_angstrom": [10.5, 10.5, 30.0], "elements": "Si O O O O O Si Si Si O O Si O O O O Si O Si O O Si Si O O O Si O O Si O O Si Si O Si O Si O O Si Si Si O O O O O Si O O O O O O O O O Si O O O Si O Si O Si O O O Si O Hf Hf Hf O O O O O O O O O O O O Hf Hf Hf O O Hf Hf Hf O Hf Hf O Hf Hf O O O O O Hf O O O Hf Hf O Hf O O O Hf O Hf O O O O O O O O Hf O O O O O O Hf Hf Hf O Hf O O O O O O Ce Ce Ce O V O O V O O O Ce O O O O O Ce O O O O Ce", "tags": "1110001011101001010110000001010001111000110010010101001010110110100101012222112221122111111211222121212111221111211122122111122222122121222111221111111111111111111111111", "positions_angstrom": [[9.841, 6.585, 11.099], [9.075, 5.518, 10.116], [5.323, 9.407, 10.582], [1.648, 9.165, 5.854], [3.771, 7.743, 5.476], [7.476, 1.032, 6.117], [4.133, 4.074, 12.618], [8.667, 5.42, 8.53], [9.123, 0.684, 13.505], [5.82, 10.454, 12.983], [6.94, 3.779, 10.746], [5.131, 8.196, 6.263], [3.524, 9.245, 12.744], [7.151, 5.95, 8.41], [3.136, 3.356, 7.419], [8.047, 7.796, 14.84], [9.757, 3.975, 6.507], [9.079, 6.405, 12.551], [4.71, 3.02, 7.391], [4.672, 2.923, 11.579], [1.988, 4.474, 9.497], [0.182, 9.459, 6.47], [2.316, 7.725, 6.172], [6.136, 0.165, 8.139], [9.752, 8.157, 6.132], [8.655, 4.036, 7.696], [6.038, 0.501, 6.579], [3.621, 0.474, 14.778], [9.465, 2.635, 5.702], [2.32, 5.68, 10.584], [4.958, 1.707, 6.453], [1.26, 6.576, 5.753], [10.224, 6.617, 6.317], [5.101, 9.202, 12.227], [5.399, 4.912, 13.218], [5.772, 2.725, 10.4], [8.165, 5.272, 14.594], [5.891, 5.716, 7.421], [1.317, 1.88, 8.721], [0.708, 3.971, 7.224], [6.396, 10.35, 9.738], [9.004, 6.642, 14.195], [0.189, 0.71, 8.879], [9.818, 6.382, 7.889], [9.736, 8.132, 10.672], [0.458, 9.828, 8.046], [9.933, 0.17, 5.754], [6.426, 1.259, 10.514], [9.016, 1.282, 6.47], [3.135, 5.063, 11.815], [6.062, 6.858, 6.247], [10.322, 0.25, 10.363], [9.345, 1.273, 8.091], [4.539, 5.926, 8.313], [3.187, 6.999, 10.077], [2.402, 7.455, 7.782], [4.243, 2.278, 18.852], [9.585, 5.311, 5.579], [3.256, 9.413, 14.374], [5.354, 4.759, 16.068], [4.741, 8.423, 7.834], [8.963, 9.999, 12.389], [0.571, 10.052, 15.561], [5.104, 2.772, 8.935], [9.2, 9.646, 10.844], [5.697, 9.625, 5.756], [1.774, 3.389, 8.29], [0.896, 6.192, 11.164], [5.662, 4.224, 6.821], [4.542, 4.843, 18.516], [3.788, 7.325, 8.589], [7.874, 9.708, 9.912], [4.427, 4.55, 24.084], [7.927, 9.803, 24.103], [6.177, 1.886, 22.988], [7.927, 0.771, 22.71], [2.779, 4.714, 20.476], [0.925, 10.21, 18.925], [6.179, 8.508, 24.472], [4.428, 3.297, 22.5], [7.931, 8.552, 22.517], [6.138, 4.751, 20.448], [6.213, 9.886, 20.411], [6.175, 5.698, 24.517], [6.174, 0.452, 24.524], [1.732, 9.102, 14.882], [6.186, 2.202, 20.787], [2.568, 6.216, 19.035], [4.398, 8.802, 20.345], [6.208, 6.327, 18.924], [6.285, 7.407, 20.708], [4.427, 0.77, 22.702], [9.722, 6.099, 19.144], [0.943, 3.574, 20.392], [4.427, 9.805, 24.099], [0.927, 0.771, 22.703], [0.927, 4.552, 24.09], [7.858, 3.565, 20.358], [4.43, 8.55, 22.516], [7.952, 8.695, 16.827], [7.926, 4.55, 24.088], [9.611, 4.664, 20.593], [2.677, 0.454, 24.52], [0.879, 7.439, 18.949], [7.875, 4.971, 18.686], [4.372, 7.352, 18.914], [2.679, 7.14, 22.997], [9.674, 3.258, 24.463], [9.768, 5.773, 17.029], [9.667, 2.154, 20.862], [4.472, 3.566, 20.401], [0.921, 8.809, 20.425], [9.68, 8.511, 24.473], [7.999, 8.829, 20.389], [0.928, 2.192, 18.942], [0.049, 6.767, 14.692], [7.928, 6.026, 22.704], [9.676, 1.889, 22.992], [6.87, 2.834, 14.435], [9.679, 7.142, 22.998], [2.679, 5.699, 24.517], [4.228, 10.178, 18.766], [1.353, 0.727, 16.405], [9.67, 9.986, 20.721], [2.664, 2.159, 20.876], [2.678, 3.259, 24.455], [0.923, 3.298, 22.506], [9.678, 0.454, 24.524], [2.677, 1.888, 22.986], [7.927, 3.299, 22.503], [0.919, 4.286, 15.383], [9.677, 5.699, 24.518], [0.929, 6.023, 22.704], [9.634, 7.405, 20.844], [0.928, 8.549, 22.516], [9.762, 0.928, 19.237], [0.927, 9.805, 24.099], [6.178, 7.141, 22.996], [6.176, 3.256, 24.457], [2.601, 0.885, 19.254], [2.682, 9.951, 20.717], [8.092, 2.26, 18.792], [4.429, 6.024, 22.699], [2.677, 8.511, 24.47], [9.023, 2.166, 12.85], [8.041, 0.363, 14.652], [5.732, 6.834, 14.713], [7.607, 3.834, 12.794], [6.158, 0.819, 18.713], [0.102, 0.509, 14.244], [0.708, 5.796, 16.048], [9.429, 2.616, 16.283], [2.12, 6.248, 16.873], [4.684, 3.658, 17.12], [0.914, 4.94, 18.896], [5.757, 7.815, 12.797], [6.497, 7.108, 16.913], [5.988, 0.83, 14.871], [5.958, 2.401, 16.939], [9.872, 9.311, 16.333], [3.197, 3.165, 16.579], [8.226, 10.095, 18.63], [2.648, 7.418, 20.808], [1.928, 2.252, 14.999], [8.115, 7.584, 18.727], [6.493, 10.034, 16.708], [4.287, 8.344, 15.073], [3.247, 3.255, 13.714], [8.045, 3.777, 16.53]]}, "structure_after_r2SCAN": {"cell_angstrom": [10.5, 10.5, 30.0], "elements": "Si O O O O O Si Si Si O O Si O O O O Si O Si O O Si Si O O O Si O O Si O O Si Si O Si O Si O O Si Si Si O O O O O Si O O O O O O O O O Si O O O Si O Si O Si O O O Si O Hf Hf Hf O O O O O O O O O O O O Hf Hf Hf O O Hf Hf Hf O Hf Hf O Hf Hf O O O O O Hf O O O Hf Hf O Hf O O O Hf O Hf O O O O O O O O Hf O O O O O O Hf Hf Hf O Hf O O O O O O Ce Ce Ce O V O O V O O O Ce O O O O O Ce O O O O Ce", "tags": "1110001011101001010110000001010001111000110010010101001010110110100101012222112221122111111211222121212111221111211122122111122222122121222111221111111111111111111111111", "positions_angstrom": [[9.909, 6.572, 11.024], [9.13, 5.475, 10.095], [5.347, 9.36, 10.458], [1.648, 9.165, 5.854], [3.771, 7.743, 5.476], [7.476, 1.032, 6.117], [4.258, 4.034, 12.524], [8.667, 5.42, 8.53], [9.182, 0.636, 13.41], [5.911, 10.326, 12.857], [7.036, 3.731, 10.616], [5.131, 8.196, 6.263], [3.578, 9.178, 12.575], [7.151, 5.95, 8.41], [3.136, 3.356, 7.419], [8.106, 7.803, 14.64], [9.757, 3.975, 6.507], [9.076, 6.396, 12.424], [4.71, 3.02, 7.391], [4.78, 2.855, 11.528], [2.001, 4.465, 9.496], [0.182, 9.459, 6.47], [2.316, 7.725, 6.172], [6.136, 0.165, 8.139], [9.752, 8.157, 6.132], [8.655, 4.036, 7.696], [6.038, 0.501, 6.579], [3.677, 0.432, 14.571], [9.465, 2.635, 5.702], [2.366, 5.66, 10.573], [4.958, 1.707, 6.453], [1.26, 6.576, 5.753], [10.224, 6.617, 6.317], [5.154, 9.108, 12.084], [5.54, 4.882, 13.056], [5.86, 2.67, 10.336], [8.283, 5.253, 14.472], [5.891, 5.716, 7.421], [1.317, 1.88, 8.721], [0.708, 3.971, 7.224], [6.451, 10.31, 9.692], [9.067, 6.641, 14.05], [0.189, 0.71, 8.879], [9.818, 6.382, 7.889], [9.831, 8.11, 10.581], [0.458, 9.828, 8.046], [9.933, 0.17, 5.754], [6.517, 1.213, 10.477], [9.016, 1.282, 6.47], [3.217, 5.017, 11.768], [6.062, 6.858, 6.247], [10.334, 0.246, 10.363], [9.345, 1.273, 8.091], [4.539, 5.926, 8.313], [3.199, 7.001, 10.082], [2.402, 7.455, 7.782], [4.34, 2.313, 18.531], [9.585, 5.311, 5.579], [3.339, 9.362, 14.202], [5.427, 4.739, 15.816], [4.741, 8.423, 7.834], [8.971, 9.917, 12.338], [0.682, 9.986, 15.385], [5.104, 2.772, 8.935], [9.239, 9.6, 10.79], [5.697, 9.625, 5.756], [1.774, 3.389, 8.29], [0.945, 6.147, 11.183], [5.662, 4.224, 6.821], [4.636, 4.852, 18.235], [3.788, 7.325, 8.589], [7.92, 9.64, 9.85], [4.526, 4.58, 23.76], [8.026, 9.832, 23.778], [6.276, 1.916, 22.663], [8.026, 0.8, 22.386], [2.883, 4.744, 20.185], [1.012, 10.226, 18.628], [6.278, 8.538, 24.148], [4.527, 3.327, 22.175], [8.03, 8.582, 22.193], [6.24, 4.776, 20.16], [6.306, 9.894, 20.099], [6.274, 5.727, 24.193], [6.273, 0.481, 24.199], [1.822, 9.031, 14.701], [6.288, 2.22, 20.454], [2.672, 6.234, 18.745], [4.481, 8.83, 20.031], [6.3, 6.339, 18.636], [6.401, 7.421, 20.395], [4.526, 0.8, 22.378], [9.827, 6.118, 18.835], [1.047, 3.589, 20.076], [4.526, 9.834, 23.775], [1.026, 0.801, 22.379], [1.026, 4.581, 23.766], [7.956, 3.594, 20.045], [4.528, 8.58, 22.192], [8.004, 8.774, 16.573], [8.025, 4.58, 23.764], [9.699, 4.69, 20.27], [2.776, 0.484, 24.196], [0.977, 7.454, 18.625], [7.954, 4.972, 18.349], [4.47, 7.364, 18.62], [2.778, 7.17, 22.672], [9.773, 3.288, 24.139], [9.931, 5.675, 16.741], [9.768, 2.179, 20.537], [4.566, 3.594, 20.097], [1.01, 8.824, 20.106], [9.779, 8.54, 24.149], [8.098, 8.848, 20.077], [1.023, 2.217, 18.619], [0.129, 6.808, 14.467], [8.027, 6.055, 22.38], [9.775, 1.918, 22.667], [7.001, 2.823, 14.218], [9.778, 7.171, 22.674], [2.778, 5.729, 24.193], [4.31, 10.201, 18.468], [1.494, 0.653, 16.213], [9.755, 10.016, 20.403], [2.765, 2.185, 20.547], [2.777, 3.288, 24.131], [1.022, 3.328, 22.182], [9.777, 0.483, 24.2], [2.776, 1.917, 22.662], [8.026, 3.328, 22.178], [1.058, 4.304, 14.994], [9.776, 5.728, 24.194], [1.028, 6.053, 22.379], [9.736, 7.43, 20.522], [1.026, 8.579, 22.192], [9.861, 0.949, 18.922], [1.026, 9.835, 23.774], [6.277, 7.171, 22.672], [6.275, 3.286, 24.132], [2.687, 0.893, 18.938], [2.767, 9.978, 20.41], [8.209, 2.293, 18.463], [4.528, 6.053, 22.375], [2.776, 8.541, 24.146], [9.126, 2.106, 12.727], [8.118, 0.364, 14.594], [5.814, 6.78, 14.54], [7.779, 3.86, 12.614], [6.242, 0.848, 18.43], [0.189, 0.441, 14.086], [0.844, 5.78, 15.749], [9.694, 2.564, 16.053], [2.25, 6.229, 16.57], [4.749, 3.639, 16.872], [1.026, 4.961, 18.612], [5.796, 7.706, 12.589], [6.561, 7.146, 16.659], [6.009, 0.862, 14.661], [6.066, 2.407, 16.676], [9.975, 9.262, 16.144], [3.253, 3.157, 16.337], [8.306, 10.127, 18.316], [2.736, 7.448, 20.491], [1.941, 2.228, 14.808], [8.231, 7.601, 18.407], [6.481, 10.063, 16.481], [4.381, 8.324, 14.902], [3.418, 3.201, 13.638], [8.222, 3.657, 16.307]]}, "run_times": ["melt and quench of 2 cells with the learned potential PET-MAD, 64 runs (169 atoms): 2,076 to 7,426 s each on 4 vCPUs (AMD EPYC, Intel Xeon).", "r²SCAN relaxation, 126 runs (169 atoms): 527 to 4,284 s each on 16 vCPUs (AMD EPYC, Intel Xeon).", "HSE06 single point, 4 runs (169 atoms): 1,064 to 1,341 s each on 16 vCPUs (AMD EPYC, Intel Xeon).", "r²SCAN relaxation, with no result as it passed its time limit: 21,604 s on 16 vCPUs (Intel Xeon)."]}